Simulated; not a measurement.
{"formula": "Mo3Sb7", "space_group": "Im-3m", "property": "phonon spectrum", "method": {"name": "harmonic phonons by finite displacements in r²SCAN", "program": "The DFT code for the forces and phonopy 4.13 for the interpolation, with our own scripts for the force constants and sums", "known_error": "In our tests on crystals that r²SCAN makes metals without moments, the entropy at 298 K was typically 2% from the measured one and at worst 13% too low (13 crystals), the highest optical frequency at Γ, without any longitudinal shift, typically 4% and at worst 14% (14), and the zone's boundary wasn't tested."}, "notes": ["The force constants are from frozen waves at 3 distinct wavevectors, on a superlattice that is at least 16 Å across.", "The electrons are smeared by 0.15 eV, which weakens any anomaly that comes from the Fermi surface.", "The sums over the modes are given whether or not the crystal survives to each temperature, and leave out anharmonicity, thermal expansion and the electrons' part.", "The k-points can move a metal's low modes far: in our tests a denser mesh raised one by half in one metal, and made a large imaginary one real in another.", "An instability that the Fermi surface causes between the calculated wavevectors could be missed, as could a weak one to a uniform strain.", "The Debye temperature is that of a Debye spectrum with the same mean frequency, and can lie far from the usual one, which rests on the sound waves.", "The dispersion's lines are in the reciprocal axes of the conventional cell, and run from Γ up to the wave that doubles the primitive cell. A point with * is interpolated, which is least sure for the lowest branches, and can make a real mode imaginary.", "The values leave out spin–orbit coupling."], "structure": {"cell": {"a": 9.62}, "sites": [["Mo", "12e", 0.342, 0, 0], ["Sb", "12d", 0.25, 0, 0.5], ["Sb", "16f", 0.1607, 0.1607, 0.1607]], "relaxed_in": "r²SCAN", "starting_structure": "a calculated one from the Materials Project"}, "values": {"has_imaginary_modes": false, "highest_frequency_cm-1": 246, "optical_frequencies_at_gamma_cm-1": [61, 61, 65, 85, 85, 85, 88, 88, 88, 96, 96, 96, 99, 99, 99, 106, 106, 106, 108, 108, 108, 114, 114, 121, 126, 126, 126, 137, 137, 137, 148, 148, 148, 150, 150, 150, 161, 161, 165, 189, 189, 189, 209, 209, 209, 215, 215, 215, 218, 218, 218, 219, 219, 219, 231, 236, 236], "frequencies_at_zone_boundary_cm-1": {"H": [31, 74, 74, 74, 75, 75, 75, 76, 76, 76, 85, 85, 85, 96, 96, 96, 98, 98, 98, 102, 102, 102, 104, 104, 104, 110, 110, 110, 110, 110, 136, 136, 136, 146, 147, 147, 147, 149, 149, 149, 153, 153, 179, 179, 179, 206, 206, 206, 217, 217, 217, 218, 218, 218, 222, 222, 222, 237, 237, 246], "N": [42, 57, 58, 62, 78, 81, 82, 83, 83, 85, 85, 87, 90, 92, 93, 94, 96, 99, 100, 100, 102, 103, 105, 107, 111, 112, 113, 116, 121, 125, 139, 142, 142, 143, 143, 144, 146, 146, 148, 149, 150, 163, 187, 198, 199, 203, 210, 212, 213, 213, 214, 215, 217, 217, 217, 220, 225, 234, 240, 242]}, "dispersion_cm-1": {"(ζ, 0, 0)": {"ζ = 0": [0, 0, 0, 61, 61, 65, 85, 85, 85, 88, 88, 88, 97, 97, 97, 99, 99, 99, 106, 106, 106, 108, 108, 108, 114, 114, 121, 126, 126, 126, 137, 137, 137, 148, 148, 148, 150, 150, 150, 161, 161, 165, 189, 189, 189, 209, 209, 209, 215, 215, 215, 218, 218, 218, 219, 219, 219, 231, 236, 236], "ζ = 1/2*": [45, 45, 48, 70, 75, 79, 80, 80, 80, 88, 88, 90, 90, 91, 96, 97, 98, 99, 99, 101, 101, 103, 108, 108, 112, 113, 113, 114, 115, 116, 142, 142, 143, 143, 145, 145, 145, 147, 148, 148, 160, 161, 185, 185, 200, 208, 208, 213, 214, 214, 214, 214, 215, 219, 219, 221, 221, 231, 239, 243], "ζ = 1": [31, 74, 74, 74, 75, 75, 75, 76, 76, 76, 85, 85, 85, 96, 96, 96, 98, 98, 98, 102, 102, 102, 104, 104, 104, 110, 110, 110, 110, 110, 136, 136, 136, 146, 147, 147, 147, 149, 149, 149, 153, 153, 179, 179, 179, 206, 206, 206, 217, 217, 217, 218, 218, 218, 222, 222, 222, 237, 237, 246]}, "(ζ, ζ, 0)": {"ζ = 0": [0, 0, 0, 61, 61, 65, 85, 85, 85, 88, 88, 88, 97, 97, 97, 99, 99, 99, 106, 106, 106, 108, 108, 108, 114, 114, 121, 126, 126, 126, 137, 137, 137, 148, 148, 148, 150, 150, 150, 161, 161, 165, 189, 189, 189, 209, 209, 209, 215, 215, 215, 218, 218, 218, 219, 219, 219, 231, 236, 236], "ζ = 1/4*": [28, 33, 56, 60, 68, 72, 81, 84, 85, 87, 88, 89, 92, 92, 95, 98, 98, 99, 100, 101, 103, 105, 108, 109, 113, 114, 115, 118, 120, 126, 140, 140, 141, 145, 146, 146, 146, 148, 148, 155, 158, 164, 188, 192, 197, 207, 209, 211, 212, 215, 215, 216, 217, 217, 218, 219, 221, 232, 238, 239], "ζ = 1/2": [42, 57, 58, 62, 78, 81, 82, 83, 83, 85, 85, 87, 90, 92, 93, 94, 96, 99, 100, 100, 102, 103, 105, 107, 111, 112, 113, 116, 121, 125, 139, 142, 142, 143, 143, 144, 146, 146, 148, 149, 150, 163, 187, 198, 199, 203, 210, 212, 213, 213, 214, 215, 217, 217, 217, 220, 225, 234, 240, 242]}, "(ζ, ζ, ζ)": {"ζ = 0": [0, 0, 0, 61, 61, 65, 85, 85, 85, 88, 88, 88, 97, 97, 97, 99, 99, 99, 106, 106, 106, 108, 108, 108, 114, 114, 121, 126, 126, 126, 137, 137, 137, 148, 148, 148, 150, 150, 150, 161, 161, 165, 189, 189, 189, 209, 209, 209, 215, 215, 215, 218, 218, 218, 219, 219, 219, 231, 236, 236], "ζ = 1/2*": [60, 60, 60, 63, 63, 72, 72, 72, 86, 88, 88, 88, 90, 90, 90, 98, 98, 98, 102, 102, 102, 105, 112, 112, 112, 114, 114, 125, 125, 125, 139, 139, 139, 140, 140, 140, 147, 147, 147, 149, 149, 160, 200, 200, 202, 202, 202, 203, 212, 212, 212, 218, 218, 218, 221, 221, 221, 240, 240, 240], "ζ = 1": [31, 74, 74, 74, 75, 75, 75, 76, 76, 76, 85, 85, 85, 96, 96, 96, 98, 98, 98, 102, 102, 102, 104, 104, 104, 110, 110, 110, 110, 110, 136, 136, 136, 146, 147, 147, 147, 149, 149, 149, 153, 153, 179, 179, 179, 206, 206, 206, 217, 217, 217, 218, 218, 218, 222, 222, 222, 237, 237, 246]}}, "density_of_states": {"bin_width_cm-1": 20, "percent_of_modes": [0, 1, 3, 7, 20, 16, 4, 17, 1, 4, 18, 6, 1]}, "mean_frequency_cm-1": 140, "mean_frequency_by_element_cm-1": {"Mo": 192, "Sb": 117}, "debye_temperature_of_the_mean_frequency_K": 268, "widest_gap_cm-1": 14, "branch_groups": [{"branches": 30, "range_cm-1": [0, 126], "kinetic_energy_percent": {"Sb": 92}}, {"branches": 12, "range_cm-1": [136, 165], "kinetic_energy_percent": {"Sb": 91}}, {"branches": 18, "range_cm-1": [179, 246], "kinetic_energy_percent": {"Mo": 80, "Sb": 20}}], "zero_point_energy_meV_per_atom": 26.0, "vibrational_free_energy_meV_per_atom": {"50 K": 25, "100 K": 21, "200 K": -2, "298 K": -35, "600 K": -182, "1000 K": -437}, "vibrational_entropy_J_per_K_mol_atoms": {"50 K": 4.4, "100 K": 13.9, "200 K": 28.2, "298 K": 37.5, "600 K": 54.6, "1000 K": 67.2}, "isochoric_heat_capacity_J_per_K_mol_atoms": {"50 K": 9.2, "100 K": 17.8, "200 K": 22.7, "298 K": 23.9, "600 K": 24.7, "1000 K": 24.8}, "isochoric_specific_heat_at_298_K_J_per_g_K": 0.21, "mean_on_site_force_constant_N_per_m": {"Mo": 223, "Sb": 111}, "rms_displacement_along_one_axis_at_298_K_Å": {"Mo": 0.065, "Sb": 0.082}, "rms_displacement_along_one_axis_at_0_K_Å": {"Mo": 0.033, "Sb": 0.037}}, "measured": ["Measured: Debye temperature 283 K (polycrystal, calorimetric, relaxation calorimetry)."], "ground_state": {"method": "r²SCAN", "program": "dft", "energy_above_hull_meV_per_atom": 1, "magnetic_order": "none"}, "notes_on_the_results": {"notes": ["The zone's boundary is listed only where a wave doubles the cell. The softest mode there has 80% of its kinetic energy on Sb and 20% on Mo. Sb moves furthest."]}, "run_times": {"this_property": ["r²SCAN single point (20 atoms, 6×6×6 k-mesh): 26 s on 4 vCPUs (AMD EPYC).", "r²SCAN single point, 17 runs: from 57 s (20 atoms, 6×6×6 k-mesh) to 2.6 min (40 atoms, 108 k-points) on 16 vCPUs (AMD EPYC), summing to 31 min.", "phonopy, phonon spectrum and thermal properties from given force constants (20 atoms): 2 s on 4 vCPUs (AMD EPYC).", "phonopy, phonon density of states from given force constants (20 atoms): 2 s on 4 vCPUs (AMD EPYC).", "phonopy, phonon dispersion from given force constants (20 atoms): 2 s on 4 vCPUs (AMD EPYC).", "Together these used 8.4 vCPU-hours."]}}